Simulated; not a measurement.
{"formula": "LaCu2Zn10", "space_group": "Fmmm", "property": "optical response and colour of a metal", "method": {"name": "r²SCAN", "program": "dft", "known_error": "In our tests on 21 metals, its reflectance near 633 nm missed the measured one by 4 percentage points in the median, but by 19 to 28 in copper, TiN and AuAl₂, and in an earlier test by 38 in VN."}, "notes": ["The spectrum is that of independent particles, without local fields or spin–orbit coupling. The free electrons' damping isn't calculated, but taken as 0.1 eV. The transitions between bands are smeared by 0.1 eV, and their lifetimes, which would smooth peaks and dips, are left out.", "A reflectance is a flat surface's at normal incidence, and the colour is that of its mirror reflection in daylight. They and ε are means over polarisations. The film is free-standing and has that mean ε, and the sunlight is AM1.5G. The sphere is far smaller than the wavelength, and a value for a range is a mean over photon energy.", "r²SCAN misplaces the f levels of La, so the transitions from or to them are unreliable.", "The lowest plasmon is taken as the first energy at which ε₁ rises through zero with an ε₂ under 2, or under 5 if that zero is sharp. The strongest peak of energy loss can lie far higher. Over 8 eV ε₁ often grazes zero, so the plasmon can be many eV wide, and another zero could have counted. Its energy hasn't been tested against measurement."], "values": {"unscreened_plasma_energy_of_free_electrons_eV": 5.03, "least_unscreened_plasma_energy_over_polarisations_eV": 4.4, "polarisation_of_plasmon_and_onset": "along a", "lowest_plasmon_eV": 12.37, "interband_onset_eV": null, "reflectance_percent": {"450 nm": 70, "550 nm": 71, "633 nm": 68, "650 nm": 68}, "permittivity_at_633_nm": {"ε1": -12, "ε2": 32}, "interband_ε2": {"0.5 eV": 114, "0.75 eV": 66, "1 eV": 41, "1.25 eV": 34, "1.5 eV": 31, "2 eV": 31, "3 eV": 11, "5 eV": 5.8}, "plasmonic_quality_−ε1/ε2_at_633_nm": 0.37, "colour_CIELAB": {"L*": 87, "a*": -1, "b*": 1, "C*": 1}, "sunlight_absorbed_by_an_opaque_piece_percent": 29, "daylight_through_a_10_nm_film_percent": 15, "width_of_hyperbolic_range_eV": 0.0, "absorption_of_a_small_sphere_in_water_um2_per_um3": {"400 to 700 nm": 12, "700 to 1350 nm": 3.6}, "mean_interband_ε2_from_800_to_2500_nm": 52}, "structure": {"cell": {"a": 4.956, "b": 12.702, "c": 12.616}, "sites": [["La", "4a", 0, 0, 0], ["Cu", "8e", 0.25, 0.25, 0], ["Zn", "8d", 0.25, 0, 0.25], ["Zn", "16m", 0, 0.1174, 0.3892], ["Zn", "16m", 0, 0.1805, 0.1739]], "relaxed_in": "r²SCAN", "starting_structure": "a calculated one from the Alexandria database"}, "ground_state": {"method": "r²SCAN", "program": "dft", "energy_above_hull_meV_per_atom": 60, "magnetic_order": "none"}, "notes_on_the_results": {"notes": ["The free electrons' plasma energy is 5.03 eV (5.8 along a, 4.7 along b and 4.4 along c). The plasmon is given for light polarised along a, where the crystal conducts best. With the transitions between bands, the lowest plasmon lies at 12.37 eV, where that polarisation's ε₁ rises through zero and ε₂, with the free electrons' part, is 0.87.", "For light polarised along a, the ε₂ of the transitions between bands is already over 1 at 0.3 eV, the lowest energy that is looked at, so no onset is given. A clear window, in which it stays under 1 just above the plasmon, is looked for only where the plasmon lies under 5 eV.", "The absorption of a small sphere of it in water has no strong, clear peak between 0.5 and 5 eV, but rises to 78 μm² per μm³ by 5 eV. The sphere's plasmon needs ε₁ near −3.5 and a small ε₂."]}, "run_times": {"this_property": ["r²SCAN single point with independent-particle optics (13 atoms, 375 k-points, 160 bands, k·p interpolation between the k-points): 5.8 min on 4 vCPUs (Intel Xeon)."]}}